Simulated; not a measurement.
{"formula": "CoTe2O5", "space_group": "Pbcn", "property": "refractive index and optical absorption", "method": {"name": "r²SCAN+U by independent particles, moved to HSE06's gap, without excitons, local fields, phonons or spin–orbit coupling", "program": "dft", "known_error": "We have no test on magnets, and in our tests on 54 other crystals with direct gaps over 1.2 eV, it missed the refractive index measured below the gap by 3% on average."}, "notes": ["In a magnet one shift for all transitions is crude, and those within an ion's own shell, which colour many such crystals, are missing. If p, d or f levels of Te form a band edge, spin–orbit coupling mixes them, which can brighten a weak or forbidden transition, though not one that parity forbids, and can shrink the spread between polarisations.", "The onsets share the error of HSE06's gap. In our tests on 44 magnetic insulators of 3d metals, HSE06 missed the measured gap, mostly an edge of absorption, by 0.7 eV on average, and was usually too wide.", "The remaining notes are on the crystal's structure and ground state.", "In our tests on oxides, the gap in r²SCAN with a U missed measured ones by 0.5 eV on average, and was about as often too wide as too narrow.", "r²SCAN+U can choose the wrong magnetic order, or give one to a crystal that really has none."], "caution": "The crystal's structure or ground state is in some doubt; see the notes after the results.", "structure": {"cell": {"a": 7.347, "b": 10.709, "c": 5.977}, "sites": [["Co", "4c", 0, 0.0613, 0.25], ["Te", "8d", 0.1338, 0.3467, 0.4899], ["O", "4c", 0, 0.4403, 0.25], ["O", "8d", 0.152, 0.0628, 0.9494], ["O", "8d", 0.1899, 0.2089, 0.3077]], "relaxed_in": "r²SCAN+U (U = 2.3 eV on Co)", "starting_structure": "a calculated one from the Materials Project"}, "values": {"refractive_index_at_long_wavelengths": 2.14, "electronic_permittivity": 4.58, "refractive_index_at_589_nm": 2.22, "refractive_index_at_589_nm_by_polarisation": {"along a": 2.19, "along b": 2.23, "along c": 2.25}, "birefringence_at_long_wavelengths": 0.049, "birefringence_at_589_nm": 0.061, "abbe_number": 18, "onset_of_direct_absorption_at_1_per_μm_eV": 3.66, "onset_above_band_gap_eV": 0.5, "onset_of_direct_absorption_at_10_per_μm_eV": 4.14, "direct_absorption_at_589_nm_per_μm": 0, "efficiency_of_an_ideal_solar_cell_0.5_μm_thick_by_direct_absorption_percent": 1.1}, "ground_state": {"method": "r²SCAN+U", "program": "dft", "energy_above_hull_meV_per_atom": 25, "magnetic_order": "antiferromagnetic"}, "notes_on_the_results": {"notes": ["Every transition is moved up by 0.62 eV, which makes the least direct gap 3.15 eV, as in HSE06. That is also its band gap.", "The transition across r²SCAN+U's least direct gap, at Γ, is forbidden or nearly so: its Kane energy 2|p|²/m is under 0.01 eV. The first transition at that point whose mean Kane energy is 1 eV or more lies 1.27 eV higher.", "Direct absorption that is under 1 per μm, but can still matter in a thick piece, begins at the least direct gap of 3.15 eV.", "Some polarisation reaches 1 per μm at 3.58 eV, and at 3.74 eV all of them do, a spread of 0.15 eV. By axis, it is first reached at 3.65 eV along a, 3.74 eV along b and 3.58 eV along c.", "Up to 10 eV, the mean ε₂, smoothed by 0.1 eV, has a peak of 6.1 at 5.7 eV.", "Sunlight (AM1.5G) offers 1.2 mA/cm² above the band gap of 3.15 eV, of which a film 500 nm thick on a mirror, with no reflection at its front, absorbs 0.4. With only the radiative loss of a perfect absorber with that gap, a film's efficiency would be 1.1%.", "The remaining notes are on the crystal's structure and ground state.", "Another structure of this formula, one from the Materials Project in space group Pnma, lies 10 meV per atom below the crystal."]}, "run_times": {"this_property": ["HSE06 single point with band energies (32 atoms, 18 k-points, bands at 5 k-points, spin-polarised): 2.5 min on 16 vCPUs (AMD EPYC).", "r²SCAN+U single point with independent-particle optics (32 atoms, 80 k-points, 40-point k-mesh for the optics, 277 bands, k·p interpolation between the k-points, spin-polarised): 2.5 min on 16 vCPUs (AMD EPYC).", "r²SCAN+U single point with independent-particle optics (32 atoms, 80 k-points, 1 k-point for the optics, 71 empty bands, spin-polarised): 2.4 min on 16 vCPUs (AMD EPYC).", "Together these used 2.0 vCPU-hours."]}}